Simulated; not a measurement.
{"formula": "La2FeRuSi2", "space_group": "P-4m2", "property": "magnetic ground state among collinear orders", "method": {"name": "r²SCAN", "program": "dft", "known_error": "On metals of V to Ni other than oxides and halides in our tests, it told rightly whether a magnet has a net moment or is an antiferromagnet in 82 of 96, made strong magnets' net moments 14% too large on average, and gave moments to 13 of 22 that have no magnetic order. Its competing phases and elements may have used any of our builds. Put on one zero, their energies agreed within 0.13 meV per atom in nine of ten, but about one magnetic run in fifty ended in another state."}, "notes": ["The moments are spins alone, and a site's is that within a sphere whose radius is about 0.4 of its atom's shortest bond.", "r²SCAN puts the magnetic metals Cr, Fe and Co too low in energy beside many of their compounds, so one that has been made can seem unstable, most of all where that element is among its competing phases.", "Plain r²SCAN's moments in the antiferromagnetic metals that we tested were about right where the measured ones are large, but 1 to 2 μB too high where those are about 2 μB or less. Plain r²SCAN also gives moments, small or large, to many metals that have no magnetic order."], "caution": "Some of these results are doubtful; see the notes after them.", "values": {"magnetic_order": "antiferromagnetic", "kind_of_order_is_decided_in_this_method": true, "net_moment_μB_per_formula_unit": 0.0, "site_moments_μB": {"Fe": [1.15, -1.15]}, "list_of_orders": [{"order": "the ground state's order (spins opposed in all of the Fe–Fe pairs at 4.18 Å and all at 7.14 Å)", "energy_meV_per_magnetic_atom": -24}, {"order": "spins opposed in all of the Fe–Fe pairs at 4.18 Å and none at 7.14 Å", "energy_meV_per_magnetic_atom": -16.6}, {"order": "spins opposed in half of the Fe–Fe pairs at 4.18 Å and none at 7.14 Å", "energy_meV_per_magnetic_atom": -11.6}, {"order": "spins opposed in half of the Fe–Fe pairs at 4.18 Å and all at 7.14 Å", "energy_meV_per_magnetic_atom": -4.0}, {"order": "parallel spins (0.9 μB on Fe)", "energy_meV_per_magnetic_atom": 0}]}, "structure": {"cell": {"a": 4.19, "c": 7.124}, "sites": [["La", "2g", 0, 0.5, 0.3116], ["Fe", "1a", 0, 0, 0], ["Ru", "1b", 0.5, 0.5, 0], ["Si", "2g", 0, 0.5, 0.8377]], "relaxed_in": "r²SCAN", "starting_structure": "a calculated one from the Open Quantum Materials Database"}, "ground_state": {"method": "r²SCAN", "program": "dft", "energy_above_hull_meV_per_atom": 75}, "notes_on_the_results": {"notes": ["By their coarse meshes of k-points, the list's energies can be several meV off.", "Spins are opposed in all of the Fe–Fe pairs at 4.19 Å and in none at 5.93 Å. The spins form alternating (111) layers, 2.7 Å apart.", "This is the lowest state found from 11 collinear starts. The list's distances and energies, per Fe, are from rougher runs with fewer k-points, on the structure relaxed from parallel spins. With the two compared states relaxed and with the full k-points, this state lies 28 meV per Fe below parallel spins. The list leaves out further states, from −2.3 up."]}}